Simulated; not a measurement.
{"formula": "Ca5PtAu4", "space_group": "P4/mmm", "property": "optical response and colour of a metal", "method": {"name": "r²SCAN", "program": "dft", "known_error": "In our tests on 21 metals, its reflectance near 633 nm missed the measured one by 4 percentage points in the median, but by 19 to 28 in copper, TiN and AuAl₂, and in an earlier test by 38 in VN."}, "notes": ["The spectrum is that of independent particles, without local fields or spin–orbit coupling. The free electrons' damping isn't calculated, but taken as 0.1 eV. The transitions between bands are smeared by 0.1 eV, and their lifetimes, which would smooth peaks and dips, are left out.", "A reflectance is a flat surface's at normal incidence, and the colour is that of its mirror reflection in daylight. They and ε are means over polarisations. The film is free-standing and has that mean ε, and the sunlight is AM1.5G. The sphere is far smaller than the wavelength, and a value for a range is a mean over photon energy.", "r²SCAN puts the filled d bands of Au too high, so any transitions from them begin too low, in a true metal by some tenths of an eV.", "The lowest plasmon is taken as the first energy at which ε₁ rises through zero with an ε₂ under 2, or under 5 if that zero is sharp. The strongest peak of energy loss can lie far higher. Over 8 eV ε₁ often grazes zero, so the plasmon can be many eV wide, and another zero could have counted. Its energy hasn't been tested against measurement."], "values": {"unscreened_plasma_energy_of_free_electrons_eV": 6.11, "least_unscreened_plasma_energy_over_polarisations_eV": 6.01, "polarisation_of_plasmon_and_onset": "none, as they are those of the mean ε", "lowest_plasmon_eV": 10.81, "interband_onset_eV": null, "reflectance_percent": {"450 nm": 50, "550 nm": 53, "633 nm": 57, "650 nm": 59}, "permittivity_at_633_nm": {"ε1": -4.4, "ε2": 8.5}, "interband_ε2": {"0.5 eV": 19, "0.75 eV": 4.5, "1 eV": 3.6, "1.25 eV": 15, "1.5 eV": 9.2, "2 eV": 8.3, "3 eV": 5.2, "5 eV": 4.9}, "plasmonic_quality_−ε1/ε2_at_633_nm": 0.52, "colour_CIELAB": {"L*": 78, "a*": 1, "b*": 3, "C*": 3}, "sunlight_absorbed_by_an_opaque_piece_percent": 33, "daylight_through_a_10_nm_film_percent": 42, "width_of_hyperbolic_range_eV": 0.0, "absorption_of_a_small_sphere_in_water_um2_per_um3": {"400 to 700 nm": 36, "700 to 1350 nm": 7.4}, "mean_interband_ε2_from_800_to_2500_nm": 8.6}, "structure": {"cell": {"a": 3.572, "c": 17.957}, "sites": [["Ca", "1a", 0, 0, 0], ["Ca", "2g", 0, 0, 0.2033], ["Ca", "2g", 0, 0, 0.4072], ["Pt", "1d", 0.5, 0.5, 0.5], ["Au", "2h", 0.5, 0.5, 0.1015], ["Au", "2h", 0.5, 0.5, 0.3047]], "relaxed_in": "r²SCAN", "starting_structure": "a calculated one from the Alexandria database"}, "ground_state": {"method": "r²SCAN", "program": "dft", "energy_above_hull_meV_per_atom": 41, "magnetic_order": "none"}, "notes_on_the_results": {"notes": ["The free electrons' plasma energy is 6.11 eV (6.2 across c and 6.0 along c). The mean ε₁ first rises through zero at 4.20 eV, but with an ε₂ of 3.9 that is too damped to count as a plasmon. With such a loss a zero counts only if its width is under a fifth of its energy, and this one's width is more than that energy. The lowest zero that is sharp, or has little loss, is the plasmon at 10.81 eV.", "Up to 8 eV, the mean ε₂ of the transitions between bands has local peaks of 15 at 1.3 eV, 9.1 at 2.2 eV and 5.4 at 5.2 eV. It is already over 1 at 0.3 eV, the lowest energy that is looked at, so no onset is given. A clear window, in which it stays under 1 just above the plasmon, is looked for only where the plasmon lies under 5 eV.", "At 633 nm, by axis, ε is −6.8 + 6.7i across c and 0.44 + 12i along c. Depending on the polarisation, it reflects 64% across c and 45% along c, a contrast of 19 points.", "Between 0.5 and 5 eV, a small sphere of it in water absorbs with its most prominent peak at 3.72 eV, where its cross-section for each volume is 71 μm² per μm³ and ε is −1.4 + 3.8i for the polarisation that absorbs most. The sphere's plasmon needs ε₁ near −3.5 and a small ε₂.", "From 6.29 eV to 6.74 eV, ε₁ is negative for one polarisation and positive for another, and that is the widest of several such stretches. But to count as hyperbolic it has to be larger in size than ε₂ in both, and no such range is 0.05 eV wide. Within that stretch it comes nearest at 6.52 eV, where ε is 0.46 + 3.9i across c and −0.21 + 3.8i along c."]}, "run_times": {"this_property": ["r²SCAN single point with independent-particle optics (10 atoms, 288 k-points, 171 bands, k·p interpolation between the k-points): 3.0 min on 4 vCPUs (AMD EPYC)."]}}